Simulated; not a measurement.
{"formula": "TiIrAu", "space_group": "Cmcm", "property": "Mössbauer parameters", "of": {"nucleus": "197Au"}, "method": {"name": "r²SCAN", "program": "dft", "known_error": "Those of linear gold(I) were 11 to 38% too small, and those of square-planar gold(III) up to 1.9 mm/s off, most of all where the measured one is near zero."}, "notes": ["Spin–orbit coupling is left out, which can move the gradients at and beside Ir and Au. In our tests it moved some heavy elements' by next to nothing, and Bi's in Bi₂Se₃ by over half."], "structure": {"cell": {"a": 2.99, "b": 14.368, "c": 4.412}, "sites": [["Ti", "4c", 0, 0.0907, 0.25], ["Ir", "4c", 0, 0.4395, 0.25], ["Au", "4c", 0, 0.7716, 0.25]], "relaxed_in": "r²SCAN", "starting_structure": "a calculated one from the Alexandria database"}, "values": {"sites": {"Au": {"isomer_shift_mm_per_s": null, "quadrupole_splitting_mm_per_s": -0.76, "Vzz_1e21_V_per_m2": -6.74, "asymmetry": 0.61, "Vzz_axis": "along a (towards a neighbouring Au)"}}}, "ground_state": {"method": "r²SCAN", "program": "dft", "energy_above_hull_meV_per_atom": 77, "magnetic_order": "none"}, "notes_on_the_results": {"notes": ["The parameters are for atoms at rest. Velocities are for the γ ray of 77.3 keV. The splitting has the sign of eQVzz, for the ground level's tabulated quadrupole moment Q of +547 mb (Stone, IAEA, INDC(NDS)-0833, 2021).", "At Au the isomer shift comes out as +1.40 mm/s.", "By Löwdin's projections in the DFT code, Au's d orbitals hold 9.67 electrons, and dxy + dx²−y² − (dxz + dyz)/2 − dz² is −0.04, with z along the axis of Vzz. These counts move charge from anions to cations, so they compare only between sites with like neighbours, and to about 0.03 electron. A positive imbalance makes Vzz more positive, but uneven p orbitals, which aren't counted, often outweigh it.", "The isomer shift is against a source in Pt, from the density at the nucleus by a straight line that is fitted to the measured shifts of 12 sites. It misses those by nearly a fifth of their range, so the shift isn't given as a value."]}, "run_times": {"this_property": ["r²SCAN single point with electric field gradients (6 atoms, 4,160 k-points): 48 s on 4 vCPUs (Intel Xeon).", "r²SCAN single point with electric field gradients on a coarser k-mesh as a check (6 atoms, 1,980 k-points): 57 s on 4 vCPUs (Intel Xeon).", "r²SCAN single point (6 atoms, 960 k-points): 59 s on 4 vCPUs (Intel Xeon).", "Together these used 11 vCPU-minutes."]}}